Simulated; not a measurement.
{"formula": "La4Ir3Ga", "space_group": "Pmm2", "property": "orbital make-up of the electronic states", "method": {"name": "r²SCAN, with Löwdin's projections of the states", "program": "our DFT code", "known_error": "In our tests on 61 crystals, our DFT code and VASP agreed within 0.05 eV on a centre and 1 point on a share nine times in ten, but another choice of orbitals often changes a share by 10 to 60% of itself, and typically moves a centre by 0.1 eV, or by 0.3 for an early metal's d and 0.7 for a metal's p."}, "notes": ["Our DFT code projects the states on free atoms' orbitals, made orthogonal by Löwdin's method, and our own script averages over energy, so counts and shares are approximate.", "A shell's centre is the mean energy of the middle 80% of its filled states, over all its element's atoms, and its marks are the means around their 10% and 90% points. Its count includes its share of the bonds, so a formally empty shell has one too.", "Energies are from the Fermi level, and states are counted down to −12 eV, or −17 for La 5d, Ga 4s and Ga 4p. A shell may have gaps between its marks, so its centre is a mean and needn't be a level. Weight in a distant band can pull a mark far out, and the centre too.", "Densities of states are of both spins, and are converged to about 5%, except beside narrow peaks and in dips. Those at the Fermi level are averaged over about 0.1 eV, so beside a steep edge they take in its tail.", "The rest of the states lies in shells that aren't named, such as most elements' outer s, or in no orbital, as between the atoms. Most metals' empty p shells aren't projected on, so their neighbours' counts and shares take in part of that weight.", "The d shell of La is wide enough to take in part of the neighbours' states, so its weight in the filled states and at the Fermi level can be too high.", "The f shell of La is empty in the free atom, so its count is mixed in from other states, and its weight in the filled states and at the Fermi level depends much on the projection.", "These states are calculated without spin–orbit coupling, which would split Ir 5d."], "structure": {"cell": {"a": 4.057, "b": 4.44, "c": 11.074}, "sites": [["La", "1a", 0, 0, 0], ["La", "1b", 0, 0.5, 0.2957], ["La", "1c", 0.5, 0, 0.5083], ["La", "1d", 0.5, 0.5, 0.7706], ["Ir", "1a", 0, 0, 0.7357], ["Ir", "1b", 0, 0.5, 0.5525], ["Ir", "1c", 0.5, 0, 0.203], ["Ga", "1d", 0.5, 0.5, 0.0823]], "relaxed_in": "r²SCAN", "starting_structure": "a calculated one from the Alexandria database"}, "values": {"filled_shells": {"La 5d": {"electrons_per_atom": 2.1, "centre_eV": -2.35, "lower_mark_eV": -4.7, "upper_mark_eV": -0.4}, "La 4f": {"electrons_per_atom": 0.2, "centre_eV": -1.76, "lower_mark_eV": -3.3, "upper_mark_eV": -0.4}, "Ir 5d": {"electrons_per_atom": 8.1, "centre_eV": -2.27, "lower_mark_eV": -3.4, "upper_mark_eV": -1.2}, "Ga 4s": {"electrons_per_atom": 1.2, "centre_eV": -6.46, "lower_mark_eV": -7.2, "upper_mark_eV": -2.7}, "Ga 4p": {"electrons_per_atom": 2.1, "centre_eV": -2.15, "lower_mark_eV": -5.7, "upper_mark_eV": -0.3}}, "states_at_the_fermi_level_per_eV_per_atom": 0.51, "mean_states_per_eV_per_atom_in_ranges_from_the_fermi_level": {"−1.5 to 0 eV": 0.81, "−0.3 to 0 eV": 0.54, "0 to 0.3 eV": 0.64, "0 to 1.5 eV": 0.81}, "shares_at_the_fermi_level_percent": {"La 5d": 49, "Ir 5d": 16, "Ga 4p": 14, "La 4f": 5, "the rest": 15}, "states_at_the_fermi_level_per_eV_per_atom_of_its_element": {"La 5d": 0.51, "La 4f": 0.056, "Ir 5d": 0.22, "Ga 4s": 0.02, "Ga 4p": 0.56}}, "ground_state": {"method": "r²SCAN", "program": "our DFT code", "energy_above_hull_meV_per_atom": 47, "magnetic_order": "none"}, "notes_on_the_results": {"notes": ["Within 1.5 eV of the Fermi level the density of states, per eV and atom and averaged over about 0.1 eV, is highest (1.58) at −1.30 eV. Within 1.5 eV of the Fermi level it is lowest (0.48) at −0.60 eV."]}, "run_times": {"this_property": ["Our DFT code, r²SCAN single point with density of states (8 atoms, 288 k-points, 1,440-point k-mesh for the density of states): 55 s on 16 vCPUs (AMD EPYC)."]}}